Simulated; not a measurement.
{"formula": "BiOI", "space_group": "P4/nmm", "property": "Seebeck coefficient against doping and temperature", "of": {"carriers": "electrons"}, "method": {"name": "Boltzmann equation at a constant relaxation time, on HSE06's bands with spin–orbit coupling, as our own script fitted them to its levels and r²SCAN's", "program": "The DFT code and BoltzTraP2 26.3.1", "known_error": "In our only tests with gaps over 1 eV in r²SCAN, on three oxides and TiCoSb, whose gaps reach 2.2 eV, it fell short of all 14 measured coefficients, typically by a third. Our checks add no k-points between the lines that a note describes, so a value can occasionally be off by several times what they show, above all where many bands cross near an edge, as in a supercell."}, "notes": ["Each mass is that of one parabolic band with as many electrons and the same conductivity or Seebeck coefficient.", "While one sign of carrier conducts, the coefficient depends on how the relaxation time changes with energy, and not on its length. The second set of values has scattering in proportion to the density of states, which in doped crystals missed measurements by more, nearly always falling short, and sometimes had the wrong sign.", "Doping only moves the Fermi level in the static crystal's bands, which is crude at 10²¹ per cm³. Phonon drag and polarons are left out, and whether the crystal can be so doped or so heated isn't calculated.", "The remaining notes are on the crystal's structure and ground state.", "The gap in r²SCAN+rVV10 is typically 20 to 30% too narrow, by our tests.", "With spin–orbit coupling a gap in r²SCAN+rVV10 is usually too narrow, so it needn't be nearer the real one than the gap without."], "caution": "Some of these results are doubtful; see the notes after them.", "structure": {"origin_choice": 2, "cell": {"a": 3.99, "c": 9.239}, "sites": [["Bi", "2c", 0.25, 0.25, 0.1319], ["O", "2a", 0.75, 0.25, 0], ["I", "2c", 0.25, 0.25, 0.6689]], "relaxed_in": "r²SCAN+rVV10", "starting_structure": "a measured one from the Crystallography Open Database"}, "values": {"net_doping_per_cm3": [1e+18, 1e+19, 1e+20, 1e+21], "seebeck_coefficient_microvolt_per_K": {"300 K": [-448, -251, -70, null], "600 K": [-512, -314, -123, -48], "900 K": [-554, -356, -165, -74]}, "seebeck_coefficient_with_scattering_by_density_of_states_microvolt_per_K": {"300 K": [-431, -237, -61, null], "600 K": [-494, -296, -101, 42], "900 K": [-525, -327, -129, 33]}, "seebeck_coefficient_by_axis_microvolt_per_K": {"a": {"300 K": [-448, -251, -70, null], "600 K": [-512, -314, -122, -45], "900 K": [-553, -355, -163, -71]}, "c": {"300 K": [null, null, null, null], "600 K": [null, null, null, -104], "900 K": [null, null, -292, -141]}}, "conductivity_over_relaxation_time_1e18_per_ohm_m_s": {"300 K": [0.08, 0.79, 7.4, null], "600 K": [0.075, 0.74, 6.9, 36], "900 K": [0.068, 0.68, 6.3, 35]}, "conductivity_over_relaxation_time_by_axis_1e18_per_ohm_m_s": {"a": {"300 K": [0.12, 1.2, 11, null], "600 K": [0.11, 1.1, 10, 52], "900 K": [0.1, 1.0, 9.4, 50]}, "c": {"300 K": [null, null, null, null], "600 K": [null, null, null, 4.9], "900 K": [null, null, 0.22, 4.9]}}, "undoped_seebeck_coefficient_microvolt_per_K": {"900 K": -551}, "undoped_seebeck_coefficient_with_scattering_by_density_of_states_microvolt_per_K": {"900 K": -1042}, "undoped_seebeck_coefficient_by_axis_microvolt_per_K": {"a": {"900 K": -577}, "c": {"900 K": 592}}, "undoped_conductivity_over_relaxation_time_1e18_per_ohm_m_s": {"900 K": 0.00015}, "undoped_conductivity_over_relaxation_time_by_axis_1e18_per_ohm_m_s": {"a": {"900 K": 0.00022}, "c": {"900 K": 1e-05}}, "undoped_carriers_of_each_sign_per_cm3": {"900 K": 1700000000000000.0}, "fermi_level_above_the_conduction_band_bottom_eV": {"300 K": [-0.07, -0.01, 0.1, null], "600 K": [-0.2, -0.07, 0.09, 0.49], "900 K": [-0.34, -0.16, 0.06, 0.45]}, "conductivity_mass_in_electron_masses": {"300 K": [0.35, 0.35, 0.38, null], "600 K": [0.38, 0.38, 0.41, 0.78], "900 K": [0.41, 0.41, 0.44, 0.8]}, "seebeck_mass_in_electron_masses": {"300 K": [0.7, 0.68, 0.52, null], "600 K": [0.58, 0.57, 0.5, 0.81], "900 K": [0.53, 0.53, 0.5, 0.86]}, "highest_power_factor_over_relaxation_time_1e10_W_per_m_K2_s": {"300 K": 6.0, "600 K": 11, "900 K": 19}, "doping_at_that_power_factor_per_cm3": {"300 K": 3e+19, "600 K": 5e+19, "900 K": 1e+21}, "seebeck_coefficient_at_that_power_factor_microvolt_per_K": {"300 K": -167, "600 K": -171, "900 K": -74}, "with_a_coefficient_of_at_least_100_microvolt_per_K": {"highest_power_factor_over_relaxation_time_1e10_W_per_m_K2_s": {"900 K": 17}, "doping_at_that_power_factor_per_cm3": {"900 K": 1e+20}, "seebeck_coefficient_at_that_power_factor_microvolt_per_K": {"900 K": -168}}, "gap_of_these_bands_eV": 1.89}, "ground_state": {"method": "r²SCAN+rVV10", "program": "dft", "energy_above_hull_meV_per_atom": 0, "magnetic_order": "none"}, "notes_on_the_results": {"notes": ["The bands are r²SCAN's, corrected by a fit to HSE06's own levels at 51 k-points. Near the edges the fit misses a point that is left out of it by about 3 meV, on average.", "The bands have a gap of 1.89 eV, against a gap of 1.52 eV in r²SCAN with spin–orbit coupling.", "Within 0.3 eV of their bottom, the conduction bands have minima at Z (one valley) and at Z (one valley, 0.22 eV higher). Valleys with a barrier of under 15 meV between them count as one. Where two bands cross, the interpolation can make the crossing look like a valley.", "The sums count the calculated bands' states within 1.2 eV of the band edges, with BoltzTraP2's limit on the Fermi function's argument (fd._FD_XMAX) set to 60. For the second set, our script finds the mean squared velocity at each energy in bins of 0.005 meV, on up to eight randomly shifted k-meshes.", "BoltzTraP2 interpolated the bands from 1,020 k-points that symmetry leaves distinct, and misses further points near the edges by about 1 meV. The crystal's lattice planes lie up to 9.2 Å apart, so each k-point near a band edge was put on a line of 16 across the zone, at right angles to those planes. As a check, the sums were repeated with lines of half as many, and with a Fourier series that is smoother from one line to the next, each time with other random shifts. That changes the given tables of Seebeck coefficients and conductivities by 1% or less, with a coefficient's size taken as at least 86 μV/K and at most 500. The values along an axis are null wherever it conducts under 2% as well as the best, since the fit's errors of a few meV can exceed the bands' own dispersion along it.", "The undoped values hang on the gap, and the coefficient above all on the assumption that electrons and holes have the same relaxation time. At 900 K they hold only for a perfect crystal, since a real one's defects can outnumber so few carriers. At 300 and 600 K so few carriers cross the gap that they aren't given.", "A Seebeck coefficient is also null where the Fermi level would lie over 0.5 eV beyond the gap, which wasn't calculated.", "The values without an axis are for grains of all orientations side by side. It can conduct under 5% as well along c as it does at best, so the coefficient there is of little use.", "The highest power factor is sought among the dopings of 10¹⁷ to 10²¹ per cm³ that give the coefficient the carriers' own sign, and leave the Fermi level within 0.5 eV of the gap. At 900 K it is still rising at one of those limits. At 900 K its coefficient is under 100 μV/K in size, so the carriers' own conduction of heat would leave a poor thermoelectric."]}, "run_times": {"this_property": ["r²SCAN single point, 2 runs (6 atoms): 3 s (64 k-points) and 9 s (256 k-points) on 4 vCPUs (AMD EPYC).", "r²SCAN single point with band energies, 3 runs (6 atoms, 64 k-points): from 6 s (bands at 10 k-points) to 10 s (bands at 63 k-points) on 4 vCPUs (AMD EPYC), summing to 24 s.", "r²SCAN+SOC single point with band energies, 4 runs (6 atoms, 64 k-points): from 9 s (bands at 40 k-points) to 15 s (bands at 97 k-points) on 16 vCPUs (AMD EPYC), summing to 49 s.", "r²SCAN+SOC single point with band energies, 2 runs (6 atoms, 64 k-points): 15 s (bands at 10 k-points) and 16 s (bands at 9 k-points) on 4 vCPUs (AMD EPYC).", "Gaussian-process model of a hybrid's correction to the bands, 3 runs: 1 to 2 s each on 4 vCPUs (AMD EPYC), summing to 4 s.", "HSE06+SOC single point with band energies, 2 runs (6 atoms, 36 k-points, light settings): 46 s (bands at 18 k-points) and 53 s (bands at 23 k-points) on 16 vCPUs (AMD EPYC).", "r²SCAN+SOC single point with band energies, 4 runs (6 atoms, 64 k-points): from 39 s (bands at 176 k-points) to 40 s (bands at 177 k-points) on 16 vCPUs (Intel Xeon), summing to 2.6 min.", "BoltzTraP2, band interpolation and Boltzmann transport, 3 runs (6 atoms, 6 bands): from 44 s (546 irreducible k-points) to 53 s (1,020 irreducible k-points) on 4 vCPUs (AMD EPYC), summing to 2.5 min.", "BoltzTraP2, band interpolation and search for valleys (6 atoms, 6 bands, 320 irreducible k-points): 14 s on 4 vCPUs (AMD EPYC).", "Together these used 97 vCPU-minutes."]}}